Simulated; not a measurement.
{"formula": "La2Zr2O7", "space_group": "Fd-3m", "property": "point defect", "of": {"defect": "interstitial O"}, "method": {"name": "r²SCAN supercell at one k-point, searched from several starting structures in PBEsol, corrected for its size, and set against HSE06's band edges", "program": "VASP 6.6.1, with our DFT code for the band edges and the permittivity, and pydefect 0.10.1 for the correction", "known_error": "This sort of defect wasn't checked systematically, but donors' levels deeper than 0.1 eV were 0.4 eV from measured ones on average, and anion vacancies' 0.6 eV; formation energies were 0.5 eV off for Schottky and Frenkel pairs, nearly all in halides, and a like calculation of neutral oxygen vacancies was 0.8 eV off."}, "notes": ["The remaining notes are on the crystal's structure and ground state.", "The gap in r²SCAN is typically 20 to 30% too narrow, by our tests."], "caution": "Some of these results are doubtful; see the notes after them.", "values": {"host_band_gap_eV": 5.6, "stable_charges": [0, -2], "transition_levels": [{"charges": "0/-2", "above_valence_band_eV": 1.24, "below_conduction_band_eV": 4.37}], "formation_energy_with_fermi_level_at_valence_band_top_eV": {"+2": 2.68, "+1": 2.46, "0": 2.41, "-2": 4.89}, "formation_energy_with_fermi_level_in_mid_gap_eV": -0.72, "growth_for_these_energies": {"favours_the_defect": "most", "chemical_potentials_from_elements_at_0_K_eV": {"O": -1.1}, "in_equilibrium_with": ["O₂ gas at 1000 K and 1 bar"]}, "opposite_growth": {"chemical_potentials_from_elements_at_0_K_eV": {"O": -5.8}, "in_equilibrium_with": ["solid La₂O₃ from the Materials Project", "solid Zr₃O from the Materials Project"], "adds_to_formation_energy_eV": 4.7}}, "structure": {"origin_choice": 2, "cell": {"a": 10.814}, "sites": [["La", "16c", 0, 0, 0], ["Zr", "16d", 0.5, 0.5, 0.5], ["O", "8a", 0.125, 0.125, 0.125], ["O", "48f", 0.4184, 0.125, 0.125]], "relaxed_in": "r²SCAN", "starting_structure": "a measured one from the Crystallography Open Database"}, "ground_state": {"method": "r²SCAN", "program": "our DFT code", "energy_above_hull_meV_per_atom": 0, "magnetic_order": "none"}, "notes_on_the_results": {"notes": ["Charges from +2 to −2 were calculated, in a supercell of 88 atoms whose images lie 10.8 Å apart. There, at one mean-value k-point, away from Γ, VASP relaxed 18 defect structures with PBEsol, and then, with r²SCAN, the best at each charge that the defect held. A relaxation stops, often at its first step in the second functional, once it is predicted to gain under 4 meV more in the first or 8 meV in the second, and that gain is counted. One that runs out of steps may have up to 50 meV left. The size correction (after Kumagai and Oba) uses a static permittivity of 30.", "Aligned by the mean electrostatic potential, HSE06's valence-band top lies 0.73 eV below r²SCAN's, and its conduction-band bottom 0.32 eV above r²SCAN's, whose gap is 4.55 eV with the supercell's settings. Unless it is said below, a deep level stays put while those edges move, so its depth changes by that edge's shift.", "The level (0/−2) takes more than one electron at once (negative U), and there the charge −1 lies 0.27 eV higher with its hole self-trapped (and its self-interaction taken out). No positive state was found to be stable in the gap (though the crossing (+1/0) lies only 0.05 eV inside the valence band).", "At a charge of −2, it has 4 Zr at 2.16 Å and 6 O at 2.51 Å. At a charge of 0, it has 1 O at 1.48 Å.", "From its element at 0 K, whatever else that would form, it costs 1.10 eV less.", "The following capture's numbers are only for information, and aren't settled, since one of its two states is never stable. At a charge of −1 the defect can capture an electron from the conduction-band bottom, which frees 4.64 eV. The atoms then move, by 2.8 amu^½ Å in mass-weighted distance, and give 1.46 eV to phonons, so the emission peaks at 3.18 eV. Of that relaxation, 0.34 eV is the correction for the cell's size, mostly for the ions' polarisation beyond it. The motion and its forces are only those within the cell. By the forces that set off that motion, the phonons' mean energy is 58 meV, and so the Huang–Rhys factor is 25. That makes the band 0.68 eV wide at half its height in the cold, and 0.76 eV at 300 K. The two states' parabolas cross 1.7 eV up, which is the classical barrier to capture without light. Any error in HSE06's gap passes into these energies. This capture is at the level (−1/−2), 0.97 eV above the valence-band top and 4.64 eV below the conduction-band bottom. That isn't among the levels above, since the state at a charge of −1 misses being stable by 0.27 eV where it comes nearest. In that state the hole traps itself. It is shared by two O, which close from 2.50 to 2.20 Å and hold 45% and 31% of its orbital.", "With the Fermi level at the valence-band top, the formation energy is 3.92 eV at a charge of −1. By these runs that charge is never stable.", "O₂ is taken as no richer than at 1000 K and 1 bar, and all else is at 0 K. With the Fermi level less than 3.16 eV below the conduction-band bottom its energy is below zero, so it would form until it had pushed the Fermi level back.", "At a charge of +2 and +1, where it isn't stable, the last carriers may be the band's own, which only so small a cell holds near the defect. Only its likeliest places were calculated, so a lower one may have been missed. Only the nearest neighbours are listed, so longer bonds may be left out. HSE06 often makes so wide a gap too narrow, by a few tenths of an eV or, in the widest, by over 2 eV, so levels may lie further from one edge or both than is given, and one just inside the true gap may be missed. The edges' error also passes into the formation energies of charged states, and of those with a shallow or localised carrier.", "The remaining notes are on the crystal's structure and ground state.", "Learned potentials relaxed some other structures of this formula and put them higher, and DFT didn't calculate them, so one may still be lower."]}, "run_times": {"this_property": ["Our DFT code, r²SCAN single point (22 atoms, 3×3×3 k-mesh): 5 s on 4 vCPUs (AMD EPYC).", "Our DFT code, HSE06 single point (22 atoms, 16 k-points): 23 s on 16 vCPUs (AMD EPYC).", "Our DFT code, r²SCAN single point with band energies (22 atoms, 4×4×4 k-mesh, bands at 4 k-points): 12 s on 4 vCPUs (AMD EPYC).", "Our DFT code, r²SCAN DFPT Γ-point phonons, permittivity and Born charges with their ground state (22 atoms, 3×3×3 k-mesh, further k-points of its own for the field's response): 35 s on 16 vCPUs (AMD EPYC).", "pydefect, finite-size charge corrections, 24 runs: 2 to 7 s each on 4 vCPUs, summing to 75 s.", "Its runs, timed or not, include those on the perfect crystal, and any on an element, but not those behind its hull of competing phases."]}}